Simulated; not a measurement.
{"formula": "Y2Cu2SnGe", "space_group": "P3m1", "property": "optical response and colour of a metal", "method": {"name": "r²SCAN", "program": "dft", "known_error": "In our tests on 21 metals, its reflectance near 633 nm missed the measured one by 4 percentage points in the median, but by 19 to 28 in copper, TiN and AuAl₂, and in an earlier test by 38 in VN."}, "notes": ["The spectrum is that of independent particles, without local fields or spin–orbit coupling. The free electrons' damping isn't calculated, but taken as 0.1 eV. The transitions between bands are smeared by 0.1 eV, and their lifetimes, which would smooth peaks and dips, are left out.", "A reflectance is a flat surface's at normal incidence, and the colour is that of its mirror reflection in daylight. They and ε are means over polarisations. The film is free-standing and has that mean ε, and the sunlight is AM1.5G. The sphere is far smaller than the wavelength, and a value for a range is a mean over photon energy.", "r²SCAN puts the filled d bands of Cu too high, so any transitions from them begin too low, in a true metal by some tenths of an eV.", "The lowest plasmon is taken as the first energy at which ε₁ rises through zero with an ε₂ under 2, or under 5 if that zero is sharp. The strongest peak of energy loss can lie far higher. Over 8 eV ε₁ often grazes zero, so the plasmon can be many eV wide, and another zero could have counted. Its energy hasn't been tested against measurement."], "structure": {"cell": {"a": 4.383, "c": 7.27}, "sites": [["Y", "1a", 0, 0, 0], ["Y", "1a", 0, 0, 0.4823], ["Cu", "1b", "1/3", "2/3", 0.1949], ["Cu", "1c", "2/3", "1/3", 0.6734], ["Sn", "1b", "1/3", "2/3", 0.762], ["Ge", "1c", "2/3", "1/3", 0.268]], "relaxed_in": "r²SCAN", "starting_structure": "a calculated one from the Open Quantum Materials Database"}, "values": {"unscreened_plasma_energy_of_free_electrons_eV": 1.9, "least_unscreened_plasma_energy_over_polarisations_eV": 1.19, "polarisation_of_plasmon_and_onset": "across c", "lowest_plasmon_eV": 14.16, "interband_onset_eV": null, "reflectance_percent": {"450 nm": 49, "550 nm": 59, "633 nm": 61, "650 nm": 60}, "permittivity_at_633_nm": {"ε1": 11, "ε2": 42}, "interband_ε2": {"0.5 eV": 1.7, "0.75 eV": 11, "1 eV": 15, "1.25 eV": 14, "1.5 eV": 18, "2 eV": 41, "3 eV": 11, "5 eV": 10}, "colour_CIELAB": {"L*": 81, "a*": -1, "b*": 9, "C*": 9}, "sunlight_absorbed_by_an_opaque_piece_percent": 49, "daylight_through_a_10_nm_film_percent": 17, "width_of_hyperbolic_range_eV": 0.04, "absorption_of_a_small_sphere_in_water_um2_per_um3": {"400 to 700 nm": 14, "700 to 1350 nm": 2.5}, "mean_interband_ε2_from_800_to_2500_nm": 13}, "ground_state": {"method": "r²SCAN", "program": "dft", "energy_above_hull_meV_per_atom": 34, "magnetic_order": "none"}, "notes_on_the_results": {"notes": ["The free electrons' plasma energy is 1.90 eV (2.2 across c and 1.2 along c). The plasmon is given for light polarised across c, where the crystal conducts best. That polarisation's ε₁ first rises through zero at 0.44 eV, but with an ε₂ of 8.3 that is too damped to count as a plasmon. The lowest zero that is sharp, or has little loss, is the plasmon at 14.16 eV.", "Up to 8 eV, the mean ε₂ of the transitions between bands has local peaks of 42 at 2.0 eV and 14 at 4.4 eV. For light polarised across c, the ε₂ of the transitions between bands is already over 1 at 0.3 eV, the lowest energy that is looked at, so no onset is given. A clear window, in which it stays under 1 just above the plasmon, is looked for only where the plasmon lies under 5 eV.", "At 633 nm, by axis, ε is 11 + 32i across c and 11 + 63i along c. Depending on the polarisation, it reflects 57% across c and 68% along c, a contrast of 11 points.", "The absorption of a small sphere of it in water has no strong, clear peak between 0.5 and 5 eV, but rises to 55 μm² per μm³ by 5 eV. The sphere's plasmon needs ε₁ near −3.5 and a small ε₂.", "From 2.22 eV to 3.35 eV, ε₁ is negative for one polarisation and positive for another, and that is the widest of several such stretches. But to count as hyperbolic it has to be larger in size than ε₂ in both, and no such range is 0.05 eV wide. Within that stretch it comes nearest at 3.17 eV, where ε is 3.3 + 11i across c and −2.3 + 7.4i along c."]}, "run_times": {"this_property": ["r²SCAN single point with independent-particle optics (6 atoms, 576 k-points, 91 bands, k·p interpolation between the k-points): 69 s on 4 vCPUs (AMD EPYC)."]}}